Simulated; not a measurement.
{"formula": "GdYS2F2", "space_group": "P4mm", "property": "relaxed structure and formation energy", "method": {"name": "r²SCAN", "program": "dft", "known_error": "On oxides and halides in our tests, it missed measured formation enthalpies by 0.07 eV per atom and volumes by 1% on average. Its competing phases and elements may have used any of our builds. Put on one zero, their energies agreed within 0.13 meV per atom in nine of ten, but about one magnetic run in fifty ended in another state."}, "notes": ["A learned potential took the relaxation's first steps, and DFT finished it. No distortion of lower symmetry was looked for, except any that an order of spins or orbitals brings, so the crystal may be unstable against one.", "The hull is built from a list of measured and predicted phases of these elements, in the same method. Most of those were relaxed by a learned potential and then loosely by DFT, which in a few left the potential's cell as it was.", "In our tests the cohesive energies of 22 transition metals missed by 0.4 eV per atom on average, and a compound carries its elements' errors in proportion.", "A label such as S1 counts that element's sites, in the structure's order.", "Our list of phases has no other structure of this formula, so none was compared.", "Its gap is called direct or indirect in the zone of the magnetic cell, which is twice as large as the crystal's primitive cell and folds its bands.", "The gap in r²SCAN is typically 20 to 30% too narrow, by our tests.", "r²SCAN can choose the wrong magnetic order, or give one to a crystal that really has none."], "structure": {"cell": {"a": 3.806, "c": 6.841}, "sites": [["Gd", "1a", 0, 0, 0], ["Y", "1b", 0.5, 0.5, 0.4557], ["S", "1a", 0, 0, 0.5811], ["S", "1b", 0.5, 0.5, 0.8731], ["F", "2c", 0.5, 0, 0.2311]], "relaxed_in": "r²SCAN", "before_relaxation": {"source": "a calculated one from the Open Quantum Materials Database", "space_group": "P4mm", "cell": {"a": 3.768, "c": 6.819}, "sites": [["Gd", "1a", 0, 0, 0], ["Y", "1b", 0.5, 0.5, 0.4572], ["S", "1a", 0, 0, 0.5848], ["S", "1b", 0.5, 0.5, 0.8711], ["F", "2c", 0.5, 0, 0.2285]]}}, "values": {"formation_energy_eV_per_atom": -3.327, "energy_above_hull_meV_per_atom": 2, "cohesive_energy_eV_per_atom": 5.96, "band_gap_eV": 1.75, "gap_is_direct": true, "least_direct_gap_eV": 1.75, "density_g_per_cm3": 5.83, "volume_Å3_per_atom": 16.52, "magnetic_order": "antiferromagnetic", "kind_of_order_is_decided_in_this_method": true, "net_moment_μB_per_formula_unit": 0.0, "dimensions_of_bonding": 3, "is_polar": true, "nearest_neighbours_Å": {"Y–F": 2.45, "Gd–F": 2.47, "Y–S": 2.82, "Gd–S": 2.83}, "neighbours": {"Gd": "4 F at 2.47 Å and 5 S (4 at 2.83 and 1 at 2.87 Å)", "Y": "4 F at 2.45 Å and 5 S (4 at 2.82 and 1 at 2.86 Å)", "S1": "4 Y at 2.82 Å and 1 Gd at 2.87 Å", "S2": "4 Gd at 2.83 Å and 1 Y at 2.86 Å", "F": "2 Y at 2.45 Å and 2 Gd at 2.47 Å"}, "shortest_distances_of_other_pairs_Å": {"Gd–Gd": 3.81, "Y–Y": 3.81}, "lowest_mixture_of_other_formulas": [{"formula": "GdSF", "space_group": "P4/nmm", "share_of_atoms": 0.5, "formation_energy_eV_per_atom": -3.308, "structure_is_from": "the Materials Project"}, {"formula": "YSF", "space_group": "P4/nmm", "share_of_atoms": 0.5, "formation_energy_eV_per_atom": -3.349, "structure_is_from": "the Materials Project"}], "energy_above_that_mixture_meV_per_atom": 2}, "notes_on_the_results": {"notes": ["Through its 5 S and 4 F, Gd shares faces with 4 Gd, edges with 8 Y, and corners with 4 Gd. Through its 5 S and 4 F, Y shares faces with 4 Y, edges with 8 Gd, and corners with 4 Y.", "The formation energy is relative to ferromagnetic hcp Gd, hcp Y (ferromagnetic in r²SCAN, unlike the real metal; the moments lower that metal by about 40 meV per Y atom), orthorhombic S₈ and F₂ molecules."]}, "run_times": {"relaxation_and_ground_state": ["The learned potential PET-OMat, first guess at the structure, which DFT may not use (6 atoms): 13 s on 4 vCPUs (AMD EPYC).", "r²SCAN single point, 10 runs (spin-polarised): from 9 s (6 atoms, 100 k-points) to 29 s (6 atoms, 500 k-points) on 4 vCPUs (Intel Xeon), summing to 2.7 min.", "r²SCAN single point (12 atoms, 250 k-points, spin-polarised): 20 s on 16 vCPUs (AMD EPYC).", "r²SCAN relaxation (6 atoms, 100 k-points, spin-polarised, 6 steps): 23 s on 4 vCPUs (Intel Xeon).", "r²SCAN single point with band energies, 4 runs (12 atoms, 250 k-points, spin-polarised): from 13 s (bands at 4 k-points) to 35 s (bands at 56 k-points) on 16 vCPUs, summing to 1.8 min.", "Together these used 47 vCPU-minutes."]}}